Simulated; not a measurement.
{"formula": "LaF3", "space_group": "P6_3/mmc", "property": "surface energy and band edges", "of": {"face": "(1 0 -1 0)", "termination": "half a plane of F, with LaF2 at 1.20 Å beneath it as cut"}, "method": {"name": "r²SCAN on a slab, with HSE06 for the band edges that are marked so", "program": "dft", "known_error": "In our tests on ten faces, ionisation energies were on average 0.4 eV off in HSE06 and 0.8 in r²SCAN, and up to 1.1 and 1.7 too low (MgO), and seven faces' affinities 0.3 and 0.4 eV off on average, and up to 0.9 and 1.2; the surface energy is untested."}, "notes": ["The band edges are the crystal's own, and leave out the face's states in the gap.", "The cut leaves half of one plane on each side, and a face that ends in a whole plane can have very different values.", "The cut breaks 19.7 La–F (2.40 to 2.71 Å) bonds per nm², for the two new faces together.", "The slab is bare and stoichiometric. A learned potential (PET-OMat) chose its cut and starting positions, from which r²SCAN relaxed it, with its middle held. A reconstruction may have been missed.", "The remaining notes are on the crystal's structure and ground state.", "A real form can lie above another if it is made at high pressure or temperature. DFT can also misrank two forms, as r²SCAN puts rutile above anatase, and hcp Co above bcc.", "The gap of a halide in r²SCAN is typically 25 to 35% too narrow, by our tests."], "caution": "Some of these results are doubtful; see the notes after them.", "values": {"surface_energy_J_per_m2": 0.62, "ionisation_energy_eV": 8.58, "electron_affinity_eV": 1.82, "ionisation_energy_hse06_eV": 9.58, "electron_affinity_hse06_eV": 0.12, "gap_at_face_eV": 6.25, "filled_surface_states_above_valence_top_eV": 0.12, "empty_surface_states_below_conduction_bottom_eV": 0.39, "tensile_surface_stress_averaged_over_directions_N_per_m": 2.3, "outer_atoms_move_out_from_slab_middle_A": {"F": -0.06}}, "measured": ["Measured on LaF3 (P-3c1): ionisation energy 11.7 eV (film, ultraviolet photoemission threshold)."], "structure": {"cell": {"a": 4.159, "c": 7.341}, "sites": [["La", "2c", "1/3", "2/3", 0.25], ["F", "2b", 0, 0, 0.25], ["F", "4f", "1/3", "2/3", 0.58]], "relaxed_in": "r²SCAN", "starting_structure": "a calculated one from the Materials Project", "slab": {"atoms": 40, "thickness_A": 18.0, "surface_cell": {"a": 4.16, "b": 7.34, "gamma": 90.0}}}, "ground_state": {"method": "r²SCAN", "program": "dft", "energy_above_hull_meV_per_atom": 19, "magnetic_order": "none"}, "notes_on_the_results": {"notes": ["The gap is wider than any in our tests, so the band edges may be off by more than in those.", "The remaining notes are on the crystal's structure and ground state.", "The crystal lies 19 meV per atom above another structure of this formula, a measured one (COD 9017319) in space group P-3c1."]}, "run_times": {"this_property": ["The learned potential PET-OMat, first guess at the structure, which DFT may not use (8 atoms): 10 s on 4 vCPUs (AMD EPYC).", "The learned potential PET-OMat, screening and relaxations of candidate slabs, 3 runs (at most 128 atoms): from 74 s (1 face) to 6.9 min (13 faces) on 16 vCPUs, summing to 9.8 min.", "r²SCAN relaxation in a fixed cell, 6 runs (cell with vacuum): from 12 s (24 atoms, 12 k-points, 5 steps) to 39 s (48 atoms, 12 k-points, 7 steps) on 16 vCPUs (AMD EPYC), summing to 2.3 min.", "r²SCAN single point, 3 runs (15 k-points, cell with vacuum): from 11 s to 20 s (both of those: 48 atoms) on 16 vCPUs (AMD EPYC), summing to 48 s.", "r²SCAN single point, 9 runs: from 6 s (8 atoms, 105 k-points) to 28 s (32 atoms, 15 k-points, cell with vacuum) on 4 vCPUs (AMD EPYC), summing to 2.2 min.", "r²SCAN single point with band energies, 3 runs (15 k-points, cell with vacuum): from 20 s (40 atoms, bands at 26 k-points) to 54 s (48 atoms, bands at 35 k-points) on 16 vCPUs (AMD EPYC), summing to 1.9 min.", "r²SCAN single point with band energies (8 atoms, 75 k-points, bands at 1 k-point): 5 s on 4 vCPUs (AMD EPYC).", "HSE06 single point with band energies (8 atoms, 75 k-points, bands at 1 k-point): 8 s on 16 vCPUs (AMD EPYC).", "HSE06 single point, 3 runs (cell with vacuum): from 18 s (24 atoms, 6 k-points) to 36 s (32 atoms, 9 k-points) on 16 vCPUs (AMD EPYC), summing to 86 s.", "Together these used 4.6 vCPU-hours.", "These runs were for 3 cuts of its faces together."]}}